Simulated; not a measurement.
{"formula": "Sr2ZnMoO6", "space_group": "I4/m", "property": "relaxed structure and formation energy", "method": {"name": "r²SCAN", "program": "dft", "known_error": "On oxides and halides in our tests, it missed measured formation enthalpies by 0.07 eV per atom and volumes by 1% on average. Its competing phases and elements may have used any of our builds. Put on one zero, their energies agreed within 0.13 meV per atom in nine of ten, but about one magnetic run in fifty ended in another state."}, "notes": ["A learned potential took the relaxation's first steps, and DFT finished it. No distortion of lower symmetry was looked for, except any that an order of spins or orbitals brings, so the crystal may be unstable against one.", "The hull is built from a list of measured and predicted phases of these elements, in the same method. Most of those were relaxed by a learned potential and then loosely by DFT, which in a few left the potential's cell as it was.", "In our tests the cohesive energies of 22 transition metals missed by 0.4 eV per atom on average, and a compound carries its elements' errors in proportion.", "A label such as O1 counts that element's sites, in the structure's order.", "The formation energy is relative to fcc Sr (ferromagnetic in r²SCAN, unlike the real metal; the moments lower that metal by about 8 meV per Sr atom), hcp Zn, bcc Mo and O₂ molecules.", "The gap in r²SCAN is typically 20 to 30% too narrow, by our tests."], "structure": {"cell": {"a": 5.562, "c": 8.019}, "sites": [["Sr", "4d", 0, 0.5, 0.25], ["Zn", "2a", 0, 0, 0], ["Mo", "2b", 0, 0, 0.5], ["O", "4e", 0, 0, 0.2607], ["O", "8h", 0.2189, 0.302, 0]], "relaxed_in": "r²SCAN", "before_relaxation": {"source": "a measured one from the Crystallography Open Database", "space_group": "I4/m", "cell": {"a": 5.587, "c": 7.986}, "sites": [["Sr", "4d", 0, 0.5, 0.25], ["Zn", "2a", 0, 0, 0], ["Mo", "2b", 0, 0, 0.5], ["O", "4e", 0, 0, 0.2611], ["O", "8h", 0.2256, 0.2933, 0]]}}, "values": {"formation_energy_eV_per_atom": -2.592, "energy_above_hull_meV_per_atom": 3, "cohesive_energy_eV_per_atom": 5.37, "band_gap_eV": 2.51, "gap_is_direct": false, "least_direct_gap_eV": 2.76, "density_g_per_cm3": 5.79, "volume_Å3_per_atom": 12.41, "magnetic_order": "none", "dimensions_of_bonding": 3, "is_polar": false, "nearest_neighbours_Å": {"Mo–O": 1.91, "Zn–O": 2.07, "Sr–O": 2.59}, "neighbours": {"Sr": "12 O (4 at 2.59, 4 at 2.78 and 4 at 3.05 Å) [SrO₁₂ cuboctahedron]", "Zn": "6 O (4 at 2.07 and 2 at 2.09 Å) [ZnO₆ octahedron]", "Mo": "6 O (4 at 1.91 and 2 at 1.92 Å) [MoO₆ octahedron]", "O1": "1 Mo at 1.92 Å, 1 Zn at 2.09 Å (Mo–O–Zn 180°) and 4 Sr at 2.78 Å", "O2": "1 Mo at 1.91 Å, 1 Zn at 2.07 Å (Mo–O–Zn 161°) and 4 Sr (2 at 2.59 and 2 at 3.05 Å)"}, "shortest_distances_of_other_pairs_Å": {"Sr–Zn": 3.43, "Sr–Mo": 3.43, "Sr–Sr": 3.93, "Zn–Mo": 3.93}, "lowest_mixture_of_other_formulas": [{"formula": "Sr3MoO6", "space_group": "P1", "share_of_atoms": 0.5, "formation_energy_eV_per_atom": -2.873, "structure_is_by_analogy": true}, {"formula": "SrMoO4", "space_group": "I4_1/a", "share_of_atoms": 0.3, "formation_energy_eV_per_atom": -2.772, "structure_is_from": "the Materials Project"}, {"formula": "ZnO", "space_group": "P6_3mc", "share_of_atoms": 0.2, "formation_energy_eV_per_atom": -1.636, "structure_is_from": "the Materials Project"}], "energy_above_that_mixture_meV_per_atom": 3}, "measured": ["Measured at an unlisted temperature: a = 5.587 Å and c = 7.986 Å (Day et al., Journal of Solid State Chemistry, 2011; COD 1563082). The relaxed volume is 0.5% smaller. In the measured cell, the relaxed fractional coordinates put every atom within 0.07 Å of its measured place.", "Measured: band gap 2.7 eV (powder, diffuse reflectance).", "Measured: volume 12.46 Å³/atom (diffraction)."], "notes_on_the_results": {"notes": ["Through its 12 O, Sr shares faces with 6 Sr, 4 Zn and 4 Mo, and corners with 12 Sr. Through its 6 O, Zn shares faces with 8 Sr, and corners with 6 Mo. Through its 6 O, Mo shares faces with 8 Sr, and corners with 6 Zn.", "Another structure of this formula, one from the Materials Project in space group Fm-3m, lies 11 meV per atom above the crystal.", "The relaxed crystal is itself among the listed phases, one from the Materials Project, and the Materials Project or the COD lists a sample in its space group.", "No moments survive from a start with parallel spins.", "The band gap is indirect, from the zone-boundary point k = (0.5, 0, 0.5) to the zone-boundary point k = (0.5, 0.5, 0). The least direct gap lies at the zone-boundary point k = (0.5, 0, 0.5). Here k is in the reciprocal axes of the conventional cell."]}, "run_times": {"relaxation_and_ground_state": ["r²SCAN single point, 2 runs (10 atoms): 5 s (4×4×4 k-mesh, spin-polarised) and 13 s (300 k-points) on 4 vCPUs.", "r²SCAN relaxation (10 atoms, 4×4×4 k-mesh, 5 steps): 14 s on 4 vCPUs (Intel Xeon Platinum 8375C).", "r²SCAN single point with band energies, 2 runs (10 atoms, 4×4×4 k-mesh): 5 s (bands at 57 k-points) and 11 s (bands at 82 k-points) on 4 vCPUs (Intel Xeon 6975P-C).", "Together these used 3.2 vCPU-minutes."]}}